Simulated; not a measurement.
{"formula": "CdZnTe2", "space_group": "R3m", "property": "dielectric response", "method": {"name": "r²SCAN perturbation theory for the field, and r²SCAN+rVV10 finite displacements for the vibrations, at 0 K", "program": "dft", "known_error": "In our tests against measurements, in r²SCAN, electronic permittivities of main-group and closed-shell compounds were typically 4% too high (65 crystals), and static ones under 20 were 4% off (85, mostly measured at room temperature)."}, "notes": ["In our tests on crystals that have gaps under 1.5 eV and no Pb or Bi, the electronic permittivity was up to 40% off.", "The indices and the reflectance, at normal incidence, hold well below the gap and above the vibrations, and the polarisability is by Clausius and Mossotti's relation. A single permittivity is a mean over directions, and the single index and the reflectance follow from the mean electronic permittivity. The principal indices are listed lowest first, and the birefringence is their spread.", "Tensors have x along a and y in the plane of a and b, and a Born tensor is that of the atom at its site's listed position, with a row for each direction of the field. An element's sites are numbered in the structure's order.", "The listed frequencies are harmonic, at Γ and transverse, with each degenerate set given once. Stability away from Γ wasn't calculated.", "The static permittivity is for a cell that keeps its shape, so it leaves out any part from a piezoelectric strain.", "The values leave out spin–orbit coupling.", "The remaining notes are on the crystal's structure and ground state.", "The gap in r²SCAN+rVV10 is typically 20 to 30% too narrow, by our tests.", "With spin–orbit coupling a gap in r²SCAN+rVV10 is usually too narrow, so it needn't be nearer the real one than the gap without."], "caution": "Some of these results are doubtful; see the notes after them.", "values": {"static_permittivity": 10.6, "electronic_permittivity": 7.74, "ionic_permittivity": 2.88, "refractive_index": 2.78, "principal_refractive_indices": [2.778, 2.778, 2.792], "birefringence": 0.014, "reflectance_below_the_gap": 0.222, "electronic_polarisability_Å3_per_formula_unit": 20.7, "static_permittivity_tensor": [[10.7, 0, 0], [0, 10.7, 0], [0, 0, 10.5]], "electronic_permittivity_tensor": [[7.72, 0, 0], [0, 7.72, 0], [0, 0, 7.79]], "born_charges_e": [{"site": "Cd", "mean": 2.15, "tensor": [[2.09, 0, 0], [0, 2.09, 0], [0, 0, 2.26]]}, {"site": "Zn", "mean": 2.12, "tensor": [[2.17, 0, 0], [0, 2.17, 0], [0, 0, 2.02]]}, {"site": "Te1", "mean": -2.13, "tensor": [[-2.23, 0, 0], [0, -2.23, 0], [0, 0, -1.92]]}, {"site": "Te2", "mean": -2.13, "tensor": [[-2.02, 0, 0], [0, -2.02, 0], [0, 0, -2.35]]}], "infrared_active_frequencies_cm-1": [33, 125, 151, 152, 160, 176], "permittivity_that_each_adds": [0.04, 0.05, 0.41, 0.98, 0.98, 0.44], "other_optical_frequencies_cm-1": [], "highest_polar_longitudinal_frequency_cm-1": 195}, "structure": {"cell": {"a": 4.446, "c": 21.933}, "sites": [["Cd", "3a", 0, 0, 0], ["Zn", "3a", 0, 0, 0.4977], ["Te", "3a", 0, 0, 0.128], ["Te", "3a", 0, 0, 0.6176]], "relaxed_in": "r²SCAN+rVV10", "starting_structure": "a calculated one from the Alexandria database"}, "ground_state": {"method": "r²SCAN+rVV10", "program": "dft", "energy_above_hull_meV_per_atom": 21, "magnetic_order": "none"}, "notes_on_the_results": {"notes": ["The least direct gap is only 1.24 eV in r²SCAN, whose gaps are usually too narrow, so the electronic permittivity and the figures that follow from it may be too large. In our tests r²SCAN's ε∞ was 7% above measurement in GaAs, but 29% in Cu₂O, whose band edge has d states.", "Of the 2.88 that the ions add to the mean permittivity, 0.98 comes from the vibration at 160 cm⁻¹ (kinetic energy 63% Zn and 37% Te), 0.98 from that at 152 cm⁻¹ (50% Te and 49% Cd) and 0.44 from that at 176 cm⁻¹ (69% Zn and 31% Te). The lowest vibration that adds 0.1 or more is at 151 cm⁻¹ (54% Te and 46% Cd), and adds 0.41. The polar vibrations' mean frequency, weighted by what each adds and taken over inverse squares, is 158 cm⁻¹. That leaves out those under 151 cm⁻¹, which together add only 0.08.", "The lowest optical vibration's kinetic energy is 54% Te, 25% Cd and 21% Zn, and the highest one's 69% Zn and 31% Te.", "The remaining notes are on the crystal's structure and ground state.", "Another structure of this formula, one from the Materials Project in space group I-42d, lies 18 meV per atom below the crystal."]}, "run_times": {"this_property": ["r²SCAN+rVV10 finite-difference Γ-point phonons with their ground state (4 atoms, 196 k-points): 24 s on 16 vCPUs (AMD EPYC).", "r²SCAN DFPT permittivity and Born charges with their ground state (4 atoms, 196 k-points, 784-point k-mesh for the density and further k-points of its own for the field's response): 57 s on 4 vCPUs (AMD EPYC).", "Together these used 10 vCPU-minutes."]}}